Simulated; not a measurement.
{"formula": "AcBiAs2", "space_group": "Pm", "property": "band gap", "method": {"name": "HSE06, without phonons or spin–orbit coupling, but for the values that name the coupling", "program": "dft", "known_error": "In our tests on 27 semiconductors to which it gave under 1 eV, HSE06 missed the measured gap by 0.2 eV on average."}, "notes": ["HSE06's band edges were sought on its k-mesh, at points where the ground state's bands lie at or near their edges, and where its own levels pointed to a narrower gap. So a place that symmetry doesn't fix is usually taken from those bands, and is only rough.", "The change that spin–orbit coupling makes to the gap is from HSE06 made self-consistent with it.", "In our tests on 16 gaps under 4 eV, HSE06 with the coupling was 0.2 eV narrower than measured on average, and it can be 1 eV narrower in an ionic crystal.", "Coordinates of k are in the reciprocal axes of the conventional cell."], "caution": "Some of these results are doubtful; see the notes after them.", "values": {"band_gap_eV": 0.33, "gap_type": "indirect", "valence_top_at": "near k = (0.5, 0.04, 0)", "conduction_bottom_at": "near k = (0.52, 0.03, −0.4)", "least_direct_gap_eV": 0.62, "least_direct_gap_at": "near k = (0.52, 0.04, −0.33)", "band_gap_with_spin_orbit_eV": 0.0}, "structure": {"cell": {"a": 4.55, "b": 4.374, "c": 6.358, "beta": 94.63}, "sites": [["Ac", "1a", 0, 0, 0], ["Bi", "1b", 0.3857, 0.5, 0.562], ["As", "1a", 0.9804, 0, 0.5071], ["As", "1b", 0.4897, 0.5, 0.0023]], "relaxed_in": "r²SCAN+rVV10", "starting_structure": "a calculated one from the Alexandria database"}, "ground_state": {"method": "r²SCAN+rVV10", "program": "dft", "energy_above_hull_meV_per_atom": 54, "band_gap_eV": 0.28, "band_gap_with_spin_orbit_eV": 0.0, "magnetic_order": "none"}, "notes_on_the_results": {"notes": ["With the coupling, any gap is under 0.05 eV."]}, "run_times": {"this_property": ["HSE06 single point with band energies, 4 runs (4 atoms, 108 k-points): from 48 s to 64 s (both of those: bands at 15 k-points) on 16 vCPUs (Intel Xeon), summing to 3.5 min.", "HSE06+SOC single point with band energies (4 atoms, 108 k-points, bands at 3 k-points): 91 min on 32 vCPUs (Intel Xeon).", "Together these used 49 vCPU-hours."]}}